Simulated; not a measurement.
{"formula": "CoS6F2", "space_group": "P-1", "property": "band gap", "method": {"name": "HSE06, without phonons or spin–orbit coupling", "program": "dft", "known_error": "In our tests on 44 magnetic insulators of 3d metals, HSE06 missed the measured gap, mostly an edge of absorption, by 0.7 eV on average, and was usually too wide."}, "notes": ["Whether the gap is direct is judged in the zone of the magnetic cell, which is twice as large as the crystal's primitive cell and folds its bands.", "The remaining notes are on the crystal's structure and ground state.", "r²SCAN+rVV10 can choose the wrong magnetic order, or give one to a crystal that really has none."], "structure": {"cell": {"a": 3.601, "b": 6.89, "c": 6.711, "alpha": 76.96, "beta": 84.27, "gamma": 85}, "sites": [["Co", "1a", 0, 0, 0], ["S", "2i", -0.0569, 0.4287, 0.2415], ["S", "2i", 0.1494, 0.6975, 0.2652], ["S", "2i", 0.1692, 0.2311, 0.4815], ["F", "2i", 0.4511, 0.9333, 0.8449]], "relaxed_in": "r²SCAN+rVV10", "starting_structure": "a calculated one from the Alexandria database"}, "values": {"band_gap_eV": 2.38, "gap_type": "indirect", "least_direct_gap_eV": 2.61}, "ground_state": {"method": "r²SCAN+rVV10", "program": "dft", "energy_above_hull_meV_per_atom": 199, "band_gap_eV": 1.29, "magnetic_order": "antiferromagnetic"}, "run_times": {"this_property": ["HSE06 single point with band energies (18 atoms, 3×3×3 k-mesh, bands at 11 k-points, spin-polarised): 66 s on 16 vCPUs (AMD EPYC)."]}}